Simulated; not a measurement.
{"formula": "K5Cr2S6", "space_group": "Cc", "property": "Bader charges", "method": {"name": "r²SCAN+rVV10, with Bader's analysis of the density", "program": "our DFT code", "known_error": "In our tests on over 100 crystals, our DFT code's and VASP's mean charges of an element differed by 0.01 e in the median, and by about 0.3 e at most, in perchlorates, where our DFT code's match a calculation with all the electrons."}, "notes": ["Sites are numbered by element in the order of the structure's list, and are given only where an element's atoms differ by 0.05 e or more.", "A Bader charge is not an oxidation state: in a salt it's usually smaller, and in an alloy it also counts how the atoms share the space.", "Our own script averages the atoms' charges, and gives any maximum of the density on a bond between two like atoms of a non-metal or metalloid to those atoms.", "The remaining notes are on the crystal's structure and ground state.", "Without a U, the gap in r²SCAN+rVV10 of a compound with moments on an open d shell can be several times too narrow.", "r²SCAN+rVV10 can choose the wrong magnetic order, or give one to a crystal that really has none."], "structure": {"cell": {"a": 12.16, "b": 7.667, "c": 16.495, "beta": 101.29}, "sites": [["K", "4a", 0, 0.0979, 0], ["K", "4a", 0.1086, 0.2644, 0.7202], ["K", "4a", 0.1571, 0.3671, 0.4701], ["K", "4a", 0.2116, 0.2601, 0.2169], ["K", "4a", 0.3221, 0.0986, 0.9492], ["Cr", "4a", 0.3898, 0.1361, 0.6548], ["Cr", "4a", 0.4355, 0.3653, 0.7951], ["S", "4a", 0.015, 0.4578, 0.0826], ["S", "4a", 0.0981, 0.0368, 0.3481], ["S", "4a", 0.2224, 0.0472, 0.5917], ["S", "4a", 0.308, 0.4601, 0.8592], ["S", "4a", 0.3868, 0.4318, 0.6613], ["S", "4a", 0.4439, 0.0775, 0.7953]], "relaxed_in": "r²SCAN+rVV10", "starting_structure": "a calculated one from the Alexandria database"}, "values": {"mean_charges_e": {"K": 0.82, "Cr": 1.32, "S": -1.13}, "charges_of_unlike_sites_e": {"S1": -1.23, "S2": -1.07, "S3": -1.2, "S4": -1.12, "S5": -1.05, "S6": -1.09}, "mean_basin_volumes_Å3": {"K": 22.5, "Cr": 11.3, "S": 38.2}}, "ground_state": {"method": "r²SCAN+rVV10", "program": "our DFT code", "energy_above_hull_meV_per_atom": 70, "magnetic_order": "antiferromagnetic"}, "notes_on_the_results": {"notes": ["The basins leave out 3% of the cell, where the density is under 0.001 electrons per bohr³.", "The remaining notes are on the crystal's structure and ground state.", "The crystal's relaxation began in space group C2/c with 26 atoms in the primitive cell, and didn't keep that symmetry.", "Against the structure on which the magnetic orders were first compared, the lowest one's relaxation shifts atoms by up to 0.10 Å."]}, "run_times": {"this_property": ["Our DFT code, r²SCAN+rVV10 single point with Bader charges (26 atoms, 54 k-points, spin-polarised): 3.6 min on 16 vCPUs (Intel Xeon)."]}}